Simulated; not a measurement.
{"series": "Pt through openings in monolayer h-BN", "what_changes": "the opening", "about": "These values are gathered from the members' own records, and the series may have further members that aren't given here. A pair of members is compared in the methods that have both. The methods disagree on it if two put it in opposite orders, each by more than any stated margin, and it's otherwise too close to tell if one is within that margin. Signs are counted likewise. A percentage is null where the mean size is within the margin. Agreement between methods doesn't show that they're right.", "quantities": [{"quantity": "the barrier for one neutral atom to pass through, from where it lands on the upper face (0 where it falls into the opening; a low one can hide a deep trap, as it leaves out the energy to get away), in eV", "methods_and_checks": ["Plane-wave PAW DFT in our DFT code, on a neutral, free-standing sheet. r²SCAN+rVV10 (in TaS₂ and NbS₂, rev-vdW-DF2) relaxed the minima and paths, which the learned potential PET-MAD-S 1.6 proposed, and the other functionals are single points at its structures. The barriers are unchecked, as we found no measured one for a metal's passage through a known opening. Against related measurements, mostly on supported sheets or bulk crystals, r²SCAN+rVV10 missed two of our marks. Taking a top under the free atom's energy plus 0.3 eV as passable, it gave 4 of 5 reported outcomes (3 of them inferred with DFT's help), but not the only one that was blocked, Au at bilayer silica. For K on graphene it gave a binding 46% (0.46 eV) stronger, and a height just over 7% lower, than those on graphite, against marks of 25% and 7%. It met our marks on 6 bond lengths in graphene's holes (1.2% off on average; 4 are EXAFS fits of N-doped carbon powders) and on adatoms' sites and magnetism (5 of 6 right, but not Co's site). The search can miss a lower path or minimum. A second one, with other random starts and twice the effort, moved 5 of 58 random cases' barriers by over 0.1 eV: one down by 0.4 eV (53%), and four up by 8 to 14%. Another learned potential led DFT to a barrier over 0.1 eV lower in 2 of 27 (by 4 to 5%), and to such a deeper minimum in 1 of 28 (by 7% of its binding). Cells about twice as large moved 10 barriers by 0.05 eV on average (1.5% of their mean, but 45% of the smallest), and their binding energies by up to 7%, though the cases that depend most on the k-mesh weren't among them. In 4 cases VASP, on the same structures, differed by up to 0.02 eV in the barrier (at most 8%) and up to 0.13 eV in the binding energy (29% of that one)."], "members": [{"member": "a 21.8° tilt boundary of pentagons and heptagons, with B–B bonds", "r²SCAN+rVV10": 3.26, "HSE06+rVV10": 3.34, "rev-vdW-DF2": 3.3, "RPBE": 3.29}, {"member": "a 21.8° tilt boundary of pentagons and heptagons, with N–N bonds", "r²SCAN+rVV10": 2.2, "HSE06+rVV10": 2.33, "rev-vdW-DF2": 2.18, "RPBE": 2.34}, {"member": "no defect", "r²SCAN+rVV10": 5.78, "HSE06+rVV10": 6.11, "rev-vdW-DF2": 5.51, "RPBE": 5.25}, {"member": "a single B vacancy", "note": "In r²SCAN+rVV10 the opening holds the atom 5.4 eV more tightly than the perfect sheet does, so getting away costs more than passing.", "r²SCAN+rVV10": 1.33, "HSE06+rVV10": 1.38, "rev-vdW-DF2": 1.35, "RPBE": 1.45}, {"member": "a single B vacancy whose 3 rim atoms are replaced by O", "r²SCAN+rVV10": 2.05, "HSE06+rVV10": 2.25, "rev-vdW-DF2": 2.1, "RPBE": 2.22}, {"member": "a single N vacancy", "note": "In r²SCAN+rVV10 the opening holds the atom 5.7 eV more tightly than the perfect sheet does, so getting away costs more than passing.", "r²SCAN+rVV10": 4.04, "HSE06+rVV10": 4.17, "rev-vdW-DF2": 4.02, "RPBE": 4.14}, {"member": "a divacancy", "note": "In r²SCAN+rVV10 the cell's moment is 2 μB at the upper landing and 0 at the top, so the barrier assumes that the spin changes freely on the way. In r²SCAN+rVV10 the opening holds the atom 6.8 eV more tightly than the perfect sheet does, so getting away costs more than passing.", "r²SCAN+rVV10": 0.4, "HSE06+rVV10": 0.29, "rev-vdW-DF2": 0.26, "RPBE": 0.34}, {"member": "a four-atom hole (one B and its three neighbours)", "note": "From above the atom relaxes as far as it does from below, so no barrier was found on the way in. What holds it back is the depth of its minimum. In r²SCAN+rVV10 the opening holds the atom 4.6 eV more tightly than the perfect sheet does, so getting away costs more than passing.", "r²SCAN+rVV10": 0.0}, {"member": "a four-atom hole (one N and its three neighbours)", "note": "From above the atom relaxes as far as it does from below, so no barrier was found on the way in. What holds it back is the depth of its minimum. In r²SCAN+rVV10 the opening holds the atom 6.1 eV more tightly than the perfect sheet does, so getting away costs more than passing.", "r²SCAN+rVV10": 0.0}, {"member": "a four-atom hole (one N and its three neighbours) whose 6 rim atoms are replaced by O", "r²SCAN+rVV10": 0.66, "HSE06+rVV10": 0.72, "rev-vdW-DF2": 0.79, "RPBE": 1.17}, {"member": "a four-atom hole (one N and its three neighbours) whose 6 rim atoms each carry one H", "r²SCAN+rVV10": 1.1, "HSE06+rVV10": 1.24, "rev-vdW-DF2": 1.07, "RPBE": 1.2}, {"member": "a six-atom hole (one ring)", "note": "From above the atom relaxes as far as it does from below, so no barrier was found on the way in. What holds it back is the depth of its minimum. In r²SCAN+rVV10 the opening holds the atom 5.6 eV more tightly than the perfect sheet does, so getting away costs more than passing.", "r²SCAN+rVV10": 0.0}, {"member": "a six-atom hole (one ring) whose 6 rim atoms each carry one H", "note": "A trap lies on the path, out of which the atom has to climb about 2.4 eV in r²SCAN+rVV10, more than the barrier from above. The highest hop stays outside the sheet, on one face, so the crossing itself is easier than the barrier.", "r²SCAN+rVV10": 0.57, "HSE06+rVV10": 0.61, "rev-vdW-DF2": 0.56, "RPBE": 0.55}], "agreement": {"margin": 0.1, "all methods": {"on_each_member's_sign": {"agree": 10, "disagree": 0}, "on_each_pair's_order": {"agree": 42, "disagree": 0, "too_close_to_tell": 3}}, "HSE06+rVV10 against r²SCAN+rVV10": {"on_each_member's_sign": {"agree": 10, "disagree": 0}, "on_each_pair's_order": {"agree": 43, "disagree": 0, "too_close_to_tell": 2}, "mean_difference": 0.105, "mean_absolute_difference_as_percent_of_the_mean_size": 5.9, "mean_absolute_difference_in_changes_between_members_as_percent_of_their_mean_size": 6.5}, "rev-vdW-DF2 against r²SCAN+rVV10": {"on_each_member's_sign": {"agree": 10, "disagree": 0}, "on_each_pair's_order": {"agree": 43, "disagree": 0, "too_close_to_tell": 2}, "mean_difference": -0.025, "mean_absolute_difference_as_percent_of_the_mean_size": 3.4, "mean_absolute_difference_in_changes_between_members_as_percent_of_their_mean_size": 6.0}, "RPBE against r²SCAN+rVV10": {"on_each_member's_sign": {"agree": 10, "disagree": 0}, "on_each_pair's_order": {"agree": 43, "disagree": 0, "too_close_to_tell": 2}, "mean_difference": 0.056, "mean_absolute_difference_as_percent_of_the_mean_size": 8.3, "mean_absolute_difference_in_changes_between_members_as_percent_of_their_mean_size": 13.4}}}, {"quantity": "the atom's binding energy in the deepest minimum that was found at the opening with the sheet's atoms in their places, from the free atom (positive where it binds), in eV", "methods_and_checks": ["Plane-wave PAW DFT in our DFT code, on a neutral, free-standing sheet. r²SCAN+rVV10 (in TaS₂ and NbS₂, rev-vdW-DF2) relaxed the minima and paths, which the learned potential PET-MAD-S 1.6 proposed, and the other functionals are single points at its structures. The barriers are unchecked, as we found no measured one for a metal's passage through a known opening. Against related measurements, mostly on supported sheets or bulk crystals, r²SCAN+rVV10 missed two of our marks. Taking a top under the free atom's energy plus 0.3 eV as passable, it gave 4 of 5 reported outcomes (3 of them inferred with DFT's help), but not the only one that was blocked, Au at bilayer silica. For K on graphene it gave a binding 46% (0.46 eV) stronger, and a height just over 7% lower, than those on graphite, against marks of 25% and 7%. It met our marks on 6 bond lengths in graphene's holes (1.2% off on average; 4 are EXAFS fits of N-doped carbon powders) and on adatoms' sites and magnetism (5 of 6 right, but not Co's site). The search can miss a lower path or minimum. A second one, with other random starts and twice the effort, moved 5 of 58 random cases' barriers by over 0.1 eV: one down by 0.4 eV (53%), and four up by 8 to 14%. Another learned potential led DFT to a barrier over 0.1 eV lower in 2 of 27 (by 4 to 5%), and to such a deeper minimum in 1 of 28 (by 7% of its binding). Cells about twice as large moved 10 barriers by 0.05 eV on average (1.5% of their mean, but 45% of the smallest), and their binding energies by up to 7%, though the cases that depend most on the k-mesh weren't among them. In 4 cases VASP, on the same structures, differed by up to 0.02 eV in the barrier (at most 8%) and up to 0.13 eV in the binding energy (29% of that one)."], "members": [{"member": "a 21.8° tilt boundary of pentagons and heptagons, with B–B bonds", "r²SCAN+rVV10": 3.73, "HSE06+rVV10": 3.26, "rev-vdW-DF2": 3.77, "RPBE": 3.15}, {"member": "a 21.8° tilt boundary of pentagons and heptagons, with N–N bonds", "r²SCAN+rVV10": 2.17, "HSE06+rVV10": 1.65, "rev-vdW-DF2": 2.22, "RPBE": 1.72}, {"member": "no defect", "r²SCAN+rVV10": 1.71, "HSE06+rVV10": 1.55, "rev-vdW-DF2": 1.78, "RPBE": 1.03}, {"member": "a single B vacancy", "r²SCAN+rVV10": 7.12, "HSE06+rVV10": 7.08, "rev-vdW-DF2": 7.26, "RPBE": 6.34}, {"member": "a single B vacancy whose 3 rim atoms are replaced by O", "r²SCAN+rVV10": 1.77, "HSE06+rVV10": 1.6, "rev-vdW-DF2": 1.83, "RPBE": 1.09}, {"member": "a single N vacancy", "r²SCAN+rVV10": 7.44, "HSE06+rVV10": 7.1, "rev-vdW-DF2": 7.13, "RPBE": 6.2}, {"member": "a divacancy", "r²SCAN+rVV10": 8.55, "HSE06+rVV10": 8.25, "rev-vdW-DF2": 8.19, "RPBE": 7.15}, {"member": "a four-atom hole (one B and its three neighbours)", "r²SCAN+rVV10": 6.31, "HSE06+rVV10": 6.05, "rev-vdW-DF2": 5.96, "RPBE": 4.9}, {"member": "a four-atom hole (one N and its three neighbours)", "r²SCAN+rVV10": 7.81, "HSE06+rVV10": 7.23, "rev-vdW-DF2": 6.61, "RPBE": 5.32}, {"member": "a four-atom hole (one N and its three neighbours) whose 6 rim atoms are replaced by O", "r²SCAN+rVV10": 1.04, "HSE06+rVV10": 0.85, "rev-vdW-DF2": 1.1, "RPBE": 0.41}, {"member": "a four-atom hole (one N and its three neighbours) whose 6 rim atoms each carry one H", "r²SCAN+rVV10": 1.92, "HSE06+rVV10": 1.73, "rev-vdW-DF2": 2.01, "RPBE": 1.3}, {"member": "a six-atom hole (one ring)", "r²SCAN+rVV10": 7.27, "HSE06+rVV10": 6.95, "rev-vdW-DF2": 7.28, "RPBE": 6.52}, {"member": "a six-atom hole (one ring) whose 6 rim atoms each carry one H", "note": "In r²SCAN+rVV10 a minimum with an atom of the sheet out of its place lies 1.88 eV deeper.", "r²SCAN+rVV10": 1.89, "HSE06+rVV10": 1.72, "rev-vdW-DF2": 1.98, "RPBE": 1.31}], "agreement": {"margin": 0.1, "all methods": {"on_each_member's_sign": {"agree": 13, "disagree": 0}, "on_each_pair's_order": {"agree": 66, "disagree": 6, "too_close_to_tell": 6}}, "HSE06+rVV10 against r²SCAN+rVV10": {"on_each_member's_sign": {"agree": 13, "disagree": 0}, "on_each_pair's_order": {"agree": 70, "disagree": 1, "too_close_to_tell": 7}, "mean_difference": -0.285, "mean_absolute_difference_as_percent_of_the_mean_size": 6.3, "mean_absolute_difference_in_changes_between_members_as_percent_of_their_mean_size": 5.5}, "rev-vdW-DF2 against r²SCAN+rVV10": {"on_each_member's_sign": {"agree": 13, "disagree": 0}, "on_each_pair's_order": {"agree": 70, "disagree": 5, "too_close_to_tell": 3}, "mean_difference": -0.124, "mean_absolute_difference_as_percent_of_the_mean_size": 4.8, "mean_absolute_difference_in_changes_between_members_as_percent_of_their_mean_size": 10.3}, "RPBE against r²SCAN+rVV10": {"on_each_member's_sign": {"agree": 13, "disagree": 0}, "on_each_pair's_order": {"agree": 71, "disagree": 5, "too_close_to_tell": 2}, "mean_difference": -0.945, "mean_absolute_difference_as_percent_of_the_mean_size": 20.9, "mean_absolute_difference_in_changes_between_members_as_percent_of_their_mean_size": 17.0}}}]}